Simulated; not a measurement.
{"formula": "Mn4CrSe8", "space_group": "R-3m", "property": "band gap", "method": {"name": "HSE06, without phonons or spin–orbit coupling", "program": "dft", "known_error": "In our tests HSE06 and r²SCAN disagreed on which magnets are half-metals, as on Co₂MnSi and Co₂FeSi, and we have no test of one spin's gap against measurement."}, "notes": ["HSE06 exaggerates a metal's splitting of the spins, and can make a half-metal of one that really has no such gap, or no moments.", "The calculation keeps the crystal's symmetry, so it could miss a gap that needs orbitals or charges to order, or atoms to pair.", "The remaining notes are on the crystal's structure and ground state.", "Without a U, r²SCAN can turn an insulating sulfide or selenide with moments into a metal, as r²SCAN did GaV₄S₈ in our tests, though most such metals had no gap in HSE06 either.", "r²SCAN can give a metal moments that are too large, or that the real one lacks, and can choose the wrong order."], "caution": "The crystal's structure or ground state is in some doubt; see the notes after the results.", "values": {"band_gap_eV": 0.0, "gap_of_one_spin_eV": 1.78}, "structure": {"cell": {"a": 7.297, "c": 18.141}, "sites": [["Mn", "3a", 0, 0, 0], ["Mn", "9e", 0.5, 0, 0], ["Cr", "3b", 0, 0, 0.5], ["Se", "6c", 0, 0, 0.2573], ["Se", "18h", 0.1608, 0.8392, 0.586]], "relaxed_in": "r²SCAN", "starting_structure": "a calculated one from the Alexandria database"}, "ground_state": {"method": "r²SCAN", "program": "dft", "energy_above_hull_meV_per_atom": 34, "band_gap_eV": 0.0, "magnetic_order": "ferromagnetic"}, "notes_on_the_results": {"notes": ["It is a half-metal in HSE06: the minority spin has a gap of 1.78 eV, with the Fermi level about 0.6 eV above the gap's lower edge.", "In r²SCAN it is a half-metal too.", "The remaining notes are on the crystal's structure and ground state.", "The Mn ions lie on a symmetry axis and, by a rough count from the net moment, may have their d level partly filled, and no run started from a Jahn–Teller distortion that alternates from ion to ion. So r²SCAN could have missed a gap that needs such a distortion, or an order of the orbitals or charges."]}, "run_times": {"this_property": ["HSE06 single point with band energies (13 atoms, 4×4×4 k-mesh, bands at 4 k-points, spin-polarised): 2.2 min on 16 vCPUs (AMD EPYC).", "HSE06 single point with band energies (13 atoms, 4×4×4 k-mesh, bands at 4 k-points, spin-polarised): 73 s on 32 vCPUs (AMD EPYC).", "PBEsol+U single point, 6 runs (13 atoms, 2×2×2 k-mesh, spin-polarised): 7 to 10 s each on 4 vCPUs, summing to 48 s.", "PBEsol+U search for the lowest filling of the orbitals (13 atoms, 2×2×2 k-mesh, spin-polarised, light settings): 87 s on 4 vCPUs (Intel Xeon 6975P-C).", "Together these used 84 vCPU-minutes."]}}